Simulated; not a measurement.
{"formula": "Ag7Au2In2Sn", "space_group": "Imm2", "property": "Mössbauer parameters", "of": {"nucleus": "119Sn"}, "method": {"name": "r²SCAN", "program": "dft", "known_error": "In our tests its isomer shifts missed 27 measured ones by 0.12 mm/s on average, and its splittings were typically a quarter off, and too large for tin(II)."}, "notes": ["The parameters are for atoms at rest. Velocities are for the γ ray of 23.87 keV. The splitting has the sign of eQVzz, for the excited level's tabulated quadrupole moment Q of −132 mb (Stone, IAEA, INDC(NDS)-0833, 2021).", "The isomer shift is against CaSnO₃ or SnO₂, from the density at the nucleus by a straight line that is fitted to the measured shifts of 27 sites. How well it ranks similar crystals hasn't been tested.", "Spin–orbit coupling is left out, which can move the gradients at and beside Au, In and Sn. In our tests it moved some heavy elements' by next to nothing, and Bi's in Bi₂Se₃ by over half."], "values": {"sites": {"Sn": {"isomer_shift_mm_per_s": 1.9, "quadrupole_splitting_mm_per_s": 0.26, "Vzz_1e21_V_per_m2": -3.03, "asymmetry": 0.54, "Vzz_axis": "along b (towards a neighbouring Ag)"}}}, "structure": {"cell": {"a": 4.822, "b": 18.071, "c": 5.184}, "sites": [["Ag", "2a", 0, 0, 0], ["Ag", "4d", 0, 0.0807, 0.4977], ["Ag", "4d", 0, 0.3389, 0.1397], ["Ag", "4d", 0, 0.4173, 0.6609], ["Au", "4d", 0, 0.2465, 0.5806], ["In", "4d", 0, 0.1703, 0.0485], ["Sn", "2b", 0, 0.5, 0.1655]], "relaxed_in": "r²SCAN", "starting_structure": "a calculated one from the Alexandria database"}, "ground_state": {"method": "r²SCAN", "program": "dft", "energy_above_hull_meV_per_atom": 43, "magnetic_order": "none"}, "notes_on_the_results": {"notes": ["At Sn, a coarser mesh of k-points changes the quadrupole splitting by 0.05 mm/s.", "By Löwdin's projections, Sn's valence shell holds 1.61 s and 3.37 p electrons, of which the p orbital along the axis of Vzz holds 1.13 electrons, and the two across it 1.12 each on average. These counts move charge from anions to cations, so they compare only between sites with like neighbours, and to about 0.03 electron. In our tests an imbalance of under 0.2 electron followed the gradient poorly. In a few test crystals an s electron was worth about +3.6 mm/s of shift, and a p electron −0.4."]}, "run_times": {"this_property": ["r²SCAN single point with electric field gradients (12 atoms, 972 k-points): 28 s on 16 vCPUs (AMD EPYC).", "r²SCAN single point with electric field gradients (12 atoms, 392 k-points): 44 s on 4 vCPUs (AMD EPYC).", "r²SCAN single point (12 atoms, 392 k-points): 2.2 min on 4 vCPUs (Intel Xeon).", "Together these used 19 vCPU-minutes."]}}